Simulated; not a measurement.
{"formula": "Na2Ti3Cl8", "space_group": "C2/m", "property": "Bader charges", "method": {"name": "r²SCAN+U (U = 1.4 eV on Ti), with Bader's analysis of the density", "program": "our DFT code", "known_error": "In our tests on over 100 crystals, our DFT code's and VASP's mean charges of an element differed by 0.01 e in the median, and by about 0.3 e at most, in perchlorates, where our DFT code's match a calculation with all the electrons."}, "notes": ["A Bader charge is not an oxidation state: in a salt it's usually smaller, and in an alloy it also counts how the atoms share the space.", "Our own script averages the atoms' charges, and gives any maximum of the density on a bond between two like atoms of a non-metal or metalloid to those atoms.", "The remaining notes are on the crystal's structure and ground state.", "In our tests on five chlorides and bromides, the gap in r²SCAN with a U was up to 1.5 eV too narrow.", "r²SCAN+U can choose the wrong magnetic order, or give one to a crystal that really has none.", "With a U, an order of the d orbitals can distort a crystal far more than it really does."], "caution": "The crystal's structure or ground state is in some doubt; see the notes after the results.", "values": {"mean_charges_e": {"Na": 0.89, "Ti": 1.54, "Cl": -0.8}, "mean_basin_volumes_Å3": {"Na": 9.8, "Ti": 12.0, "Cl": 31.4}}, "structure": {"cell": {"a": 12.965, "b": 7.516, "c": 7.844, "beta": 123.5}, "sites": [["Na", "4i", 0.3413, 0, 0.5264], ["Ti", "2a", 0, 0, 0], ["Ti", "4e", 0.25, 0.25, 0], ["Cl", "4i", 0.0959, 0, 0.786], ["Cl", "4i", 0.3994, 0, 0.2213], ["Cl", "8j", 0.1605, 0.2384, 0.2216]], "relaxed_in": "r²SCAN+U (U = 1.4 eV on Ti)", "starting_structure": "a measured one from the Crystallography Open Database"}, "ground_state": {"method": "r²SCAN+U", "program": "our DFT code", "energy_above_hull_meV_per_atom": 3, "magnetic_order": "ferrimagnetic", "kind_of_order_is_decided_in_this_method": false}, "notes_on_the_results": {"notes": ["The basins leave out 4% of the cell, where the density is under 0.001 electrons per bohr³.", "The remaining notes are on the crystal's structure and ground state.", "The crystal's structure is within 0.1 Å of space group R-3m.", "The crystal's relaxation began in space group R-3m with 13 atoms in the primitive cell, and didn't keep that symmetry.", "The magnetic order is undecided, since the lowest states are too close to rank with confidence."]}, "run_times": {"this_property": ["Our DFT code, r²SCAN+U single point with Bader charges (13 atoms, 128 k-points, spin-polarised): 34 s on 16 vCPUs (AMD EPYC)."]}}